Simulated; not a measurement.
{"formula": "Ba2RhNbO6", "space_group": "Fm-3m", "property": "spin–orbit splittings at the band edges", "method": {"name": "r²SCAN with spin–orbit coupling", "program": "dft", "known_error": "In our tests on 11 semiconductors with no atom heavier than tellurium, r²SCAN's split-off energies were typically 5% under the measured ones (in Carrier and Wei, arXiv:cond-mat/0403409), while its gaps are usually too narrow, and its spin splittings have had only one test against measurement (Sakano et al., arXiv:1205.3005)."}, "notes": ["The bands, and so the gap, were made self-consistent with spin–orbit coupling, with no atom moved.", "The crystal has an inversion, which with time reversal keeps every level twofold, so no band's spins are split.", "The remaining notes are on the crystal's structure and ground state.", "In our tests on compounds of Rh, Ir, Pd, Pt or Au with oxygen or a halogen, the gap in r²SCAN was typically 30 to 50% narrower than HSE06's, which may itself be too wide."], "caution": "The crystal's structure or ground state is in some doubt; see the notes after the results.", "structure": {"cell": {"a": 8.098}, "sites": [["Ba", "8c", 0.25, 0.25, 0.25], ["Rh", "4a", 0, 0, 0], ["Nb", "4b", 0.5, 0.5, 0.5], ["O", "24e", 0.254, 0, 0]], "relaxed_in": "r²SCAN", "starting_structure": "a calculated one from the Alexandria database"}, "values": {"r²SCAN_gap_without_the_coupling_eV": 1.37, "r²SCAN_gap_with_the_coupling_eV": 1.31, "valence_top_at": "X", "conduction_bottom_at": "Γ", "valence_spin_splitting_meV": 0, "valence_spin_splitting_coefficient_α_eV_Å": 0, "conduction_spin_splitting_meV": 0, "conduction_spin_splitting_coefficient_α_eV_Å": 0}, "ground_state": {"method": "r²SCAN", "program": "dft", "energy_above_hull_meV_per_atom": 12, "magnetic_order": "none"}, "notes_on_the_results": {"notes": ["Without the coupling, neither edge is a threefold level that lies clear of the other bands, so no split-off energy is given.", "The remaining notes are on the crystal's structure and ground state.", "The crystal lies 12 meV per atom above another structure of this formula, one built by analogy with a form of Ba₂CrNbO₆, in space group P6_3/mmc."]}, "run_times": {"this_property": ["r²SCAN+SOC single point with band energies (10 atoms, 4×4×4 k-mesh, with a search for the band edges over many further k-points): 7 s on 16 vCPUs (AMD EPYC)."]}}